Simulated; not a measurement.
{"formula": "LuSBr", "space_group": "Pmmn", "property": "refractive index and optical absorption", "method": {"name": "r²SCAN+rVV10 by independent particles, moved to HSE06's gap, without excitons, local fields, phonons or spin–orbit coupling", "program": "dft", "known_error": "In our tests on 54 crystals with direct gaps over 1.2 eV, it missed the refractive index measured below the gap by 3% on average, while Abbe numbers were about a quarter too high, and absorption near the edge was often only half the measured."}, "notes": ["Local fields would lower the index and the absorption most for light polarised perpendicular to its layers. In our tests on four layered semiconductors, that index less the one within the layers was 0.2 to 0.6 too high, so a large birefringence may be half the real one, and a small one many times too small or of the wrong sign.", "The onsets share the error of HSE06's gap. In our tests on 150 semiconductors to which it gave 1 to 4 eV, HSE06 missed the measured gap by 0.3 eV on average, and was up to about 1 eV too narrow in ionic ones.", "The remaining notes are on the crystal's structure and ground state.", "The gap in r²SCAN+rVV10 is typically 20 to 30% too narrow, by our tests."], "caution": "Some of these results are doubtful; see the notes after them.", "values": {"refractive_index_at_long_wavelengths": 2.14, "electronic_permittivity": 4.58, "refractive_index_at_589_nm": 2.22, "refractive_index_at_589_nm_by_polarisation": {"along a": 2.24, "along b": 2.28, "along c": 2.14}, "birefringence_at_long_wavelengths": 0.113, "birefringence_at_589_nm": 0.146, "abbe_number": 20, "onset_of_direct_absorption_at_1_per_μm_eV": 4.49, "onset_above_band_gap_eV": 0.7, "onset_of_direct_absorption_at_10_per_μm_eV": 4.55, "direct_absorption_at_589_nm_per_μm": 0, "efficiency_of_an_ideal_solar_cell_0.5_μm_thick_by_direct_absorption_percent": 0.0}, "structure": {"origin_choice": 2, "cell": {"a": 3.928, "b": 5.26, "c": 7.991}, "sites": [["Lu", "2a", 0.25, 0.25, 0.1355], ["S", "2b", 0.25, 0.75, 0.0922], ["Br", "2b", 0.25, 0.75, 0.6246]], "relaxed_in": "r²SCAN+rVV10", "starting_structure": "a calculated one from the Materials Project"}, "ground_state": {"method": "r²SCAN+rVV10", "program": "dft", "energy_above_hull_meV_per_atom": 0, "magnetic_order": "none"}, "notes_on_the_results": {"notes": ["Every transition is moved up by 0.68 eV, which makes the least direct gap 3.80 eV, as in HSE06. That is also its band gap.", "The transition across r²SCAN+rVV10's least direct gap, at Γ, is forbidden or nearly so: its Kane energy 2|p|²/m is under 0.01 eV. The first transition at that point whose mean Kane energy is 1 eV or more lies 0.73 eV higher.", "Direct absorption that is under 1 per μm, but can still matter in a thick piece, begins at the least direct gap of 3.80 eV.", "Some polarisation reaches 1 per μm at 4.48 eV, and at 4.57 eV all of them do, a spread of 0.09 eV. By axis, it is first reached at 4.48 eV along a, 4.50 eV along b and 4.57 eV along c.", "Up to 11 eV, the mean ε₂, smoothed, has peaks of 7.0 at 5.3 eV, 5.9 at 6.9 eV and 6.8 at 9.3 eV.", "Spin–orbit coupling, which is left out, narrows the band gap by 0.08 eV, and may move the onsets by as much.", "The remaining notes are on the crystal's structure and ground state.", "Learned potentials relaxed some other structures of this formula and put them higher, and DFT didn't calculate them, so one may still be lower."]}, "run_times": {"this_property": ["HSE06 single point with band energies (6 atoms, 32 k-points, bands at 2 k-points): 11 s on 16 vCPUs (AMD EPYC).", "r²SCAN+rVV10 single point with independent-particle optics, 2 runs (6 atoms, 108 k-points): 15 s (1 k-point for the optics, 24 empty bands) and 2.4 min (41 empty bands) on 4 vCPUs (AMD EPYC).", "Together these used 13 vCPU-minutes."]}}